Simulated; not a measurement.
{"material": "amorphous As₂₉Ge₁₅S₄₆Te₁₀", "nominal_atomic_percent": {"As": 29.0, "Ge": 15.0, "S": 46.0, "Te": 10.0}, "how_its_cells_were_made": "A learned potential (a NEP) cooled 6 melts of about 100 atoms (starting temperature 1200 K) at 0.7 K/ps, under 0.3 GPa, and another, PET-MAD, annealed them. VASP, in r²SCAN+rVV10 without spin, then relaxed each glass's atoms and volume at 0 K. The melts were cooled under a load, which was chosen to bring six trial glasses near their measured densities. So fast a quench leaves more disorder than a real glass has, and the composition may really crystallise or unmix.", "cells": 6, "density": {"method": "The volume that VASP's r²SCAN+rVV10 gave after the learned potential's quench.", "known_error": "It was about 4% under the measured density in 32 chalcogenide glasses and films.", "g_per_cm3": 3.54}, "thermal_conductivity": {"method": "Calculated by the harmonic theory of Allen and Feldman, in r²SCAN+rVV10 without spin, by our plane-wave PAW DFT code. That relaxed each cell's atoms again at its volume, to 0.003 eV/Å, and found its force constants by perturbation theory, at 300 eV and Γ. They were interpolated to 4×4×4 wavevectors, with the long-ranged forces of the Born charges. A mode's diffusivity sums its couplings to the others by the heat flux, and we gave that sum's delta function a Gaussian's standard deviation of 0.52 to 0.55 meV, which is four spacings of the lower half of the modes. The modes have Bose–Einstein statistics, and the structure is frozen at every temperature. Anharmonicity, the long free paths of sound waves, any electrons' heat and a film's interfaces are left out.", "known_error": "It usually reads low, and it failed its check on changes. For about 35 chalcogenide glasses and films at room temperature, it gave a median of about 0.75 of the measured value, and 0.6 to 1.15 for eight in ten. Most bulk selenides read about 0.7, as did Ge₂Sb₂Te₅, the best-measured film, while one laboratory's films and two Te-rich glasses mostly read high. It followed the changes among bulk Ge–Ga–Se glasses, but among like tellurides it did worse than assuming none. Other temperatures are unchecked, and many such glasses soften or crystallise below 600 K.", "numerical_tests": "In tests on about ten chalcogenide cells, another k-point moved the value at 300 K by up to 4%, and the recommended 500 eV by about 1% at most. Leaving out the Born charges' forces lowered it by 2 to 6%. VASP's force constants, with our own sum, gave 7% more in one cell. Twice the atoms moved GeSe₂'s by −1 ± 3%.", "cautions": ["Some of these results are doubtful; see the notes after them."], "at_300_k_w_per_m_k": 0.166, "its_standard_error_over_the_cells": 0.003, "by_cell_at_300_k_w_per_m_k": {"1": 0.181, "2": 0.16, "3": 0.161, "4": 0.17, "5": 0.164, "6": 0.16}, "thermal_diffusivity_at_300_k_mm2_per_s": 0.124, "by_temperature_w_per_m_k": {"100 K": 0.14, "150 K": 0.153, "200 K": 0.16, "250 K": 0.163, "300 K": 0.166, "400 K": 0.168, "500 K": 0.169, "600 K": 0.17}, "notes_on_the_results": {"cautions": ["In cells 4 and 6, some interpolated modes away from Γ are imaginary, and are left out."]}}, "minimum_thermal_conductivity": {"method": "Cahill and Pohl's formula, for comparison, with the speeds of sound from Voigt's averages of VASP's r²SCAN+rVV10 elastic constants. For those a learned potential proposed how the ions follow a strain.", "known_error": "It reads high. For about 35 chalcogenides, the value at 300 K was a median 1.3 times the measured one, and 1.1 to 2.1 for eight in ten. Such cells' Young's moduli average about 14% under the measured ones, so the speeds are probably a little low.", "longitudinal_and_transverse_speeds_km_per_s": [2.62, 1.46], "at_300_k_w_per_m_k": 0.33, "at_high_temperature_w_per_m_k": 0.33}, "thermodynamics": {"method": "Our harmonic sums over the same r²SCAN+rVV10 modes of our DFT code, at constant volume.", "known_error": "They weren't checked against measurements. They leave out anharmonicity, expansion, the glass transition and the configurational entropy.", "heat_capacity_j_per_g_k": {"100 K": 0.241, "150 K": 0.304, "200 K": 0.342, "250 K": 0.364, "300 K": 0.378, "400 K": 0.393, "500 K": 0.4, "600 K": 0.404}, "vibrational_entropy_at_300_k_j_per_k_and_mole_of_atoms": 35.0, "zero_point_energy_mev_per_atom": 35.8}, "vibrations": {"method": "Our sums over the same harmonic r²SCAN+rVV10 modes and Allen–Feldman diffusivities of our DFT code, with the cells pooled. A participation ratio is 1 where all atoms share a mode's energy equally.", "known_error": "They weren't checked against measurements. In four cells of various glasses, VASP's wavenumbers agreed within about 5 cm⁻¹ (root mean square). So small a cell describes the lowest band poorly, and overstates a localised mode's participation ratio.", "columns": ["per cent of the modes", "their mean diffusivity in mm²/s", "per cent of the conductivity at 300 K", "their mean participation ratio at Γ", "per cent of the infrared intensity at Γ, by the Born charges of every cell"], "by_wavenumber_per_cm": {"0 to 50": [11.7, 0.358, 37.0, 0.36, 0.6], "50 to 100": [18.5, 0.207, 33.5, 0.43, 2.2], "100 to 150": [16.5, 0.104, 14.8, 0.36, 5.1], "150 to 200": [12.9, 0.048, 5.2, 0.22, 6.0], "200 to 250": [8.6, 0.014, 1.0, 0.07, 4.2], "250 to 300": [2.9, 0.011, 0.2, 0.04, 9.8], "300 to 350": [11.1, 0.044, 3.5, 0.13, 35.4], "350 to 400": [13.7, 0.045, 4.2, 0.15, 28.6], "400 to 450": [4.1, 0.028, 0.7, 0.1, 7.7], "500 to 550": [0.1, 0.005, 0.0, 0.02, 0.3]}}, "dielectric_response": {"method": "Perturbation theory in r²SCAN+rVV10 by our DFT code, on one shifted k-point, with the ions' part from the harmonic modes at Γ. One soft mode can dominate that part in a cell, so these are medians over every cell.", "known_error": "These weren't checked against measurements, and defect levels in a quenched cell's gap can inflate them. In 99 chalcogenide cells the electronic constant was a median 6% above that of a method in VASP, and the static one 9%. In cell 3, the program warned that the k-points may be too few for this response.", "electronic_dielectric_constant": 7.35, "static_dielectric_constant": 10.3, "mean_born_charges_e": {"As": 1.07, "Ge": 2.69, "S": -1.46, "Te": -0.46}}, "run_times": ["r²SCAN+rVV10 relaxation, perturbation theory with a field and Allen–Feldman sums in our DFT code, 6 runs (98 to 102 atoms): 662 to 825 s each on 16 vCPUs (AMD EPYC)."]}